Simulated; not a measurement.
{"formula": "Y5S7", "space_group": "C2/m", "property": "surface energy and work function", "of": {"face": "(0 1 0)", "termination": "Y5S7, with Y5S7 at 1.91 Å beneath it as cut"}, "method": {"name": "r²SCAN on a slab", "program": "dft", "known_error": "In our r²SCAN tests, work functions were 0.2 eV too low on average and up to 0.7 (37 faces of 16 crystals), and five elements' mean surface energies within 21% of measurement; compounds' are untested."}, "notes": ["The surface stress is rough: in our test on one face of a metal, it went from 0.8 to 1.9 N/m with the mesh and the thickness.", "The cut breaks 16.6 Y–S (2.68 to 2.94 Å) bonds per nm², for the two new faces together.", "The slab is bare and stoichiometric. A learned potential (PET-OMat) chose its cut and starting positions, from which r²SCAN relaxed it. A reconstruction may have been missed, and no other thickness was tried."], "structure": {"cell": {"a": 12.852, "b": 3.81, "c": 11.604, "beta": 104.66}, "sites": [["Y", "2a", 0, 0, 0], ["Y", "4i", 0.1118, 0, 0.4215], ["Y", "4i", 0.3005, 0, 0.1877], ["S", "2d", 0, 0.5, 0.5], ["S", "4i", 0.0418, 0, 0.7853], ["S", "4i", 0.2593, 0, 0.6469], ["S", "4i", 0.3412, 0, 0.9484]], "relaxed_in": "r²SCAN", "starting_structure": "a calculated one from the Materials Project", "slab": {"atoms": 72, "thickness_A": 11.4, "surface_cell": {"a": 11.6, "b": 12.85, "gamma": 75.3}}}, "values": {"surface_energy_J_per_m2": 1.16, "work_function_eV": 3.41, "tensile_surface_stress_averaged_over_directions_N_per_m": 0.7, "outer_atoms_move_out_from_slab_middle_A": {"Y": {"least": -0.47, "greatest": -0.29}, "S": {"least": -0.01, "greatest": 0.4}}}, "ground_state": {"method": "r²SCAN", "program": "dft", "energy_above_hull_meV_per_atom": 1, "magnetic_order": "none"}, "run_times": {"this_property": ["The learned potential PET-OMat, first guess at the structure, which DFT may not use (12 atoms): 9 s on 4 vCPUs (Intel Xeon).", "The learned potential PET-OMat, screening and relaxations of candidate slabs, 3 runs (at most 112 atoms): from 62 s (1 face) to 7.6 min (15 faces) on 16 vCPUs, summing to 10 min.", "r²SCAN relaxation in a fixed cell (12 atoms, 60 k-points, cell with vacuum, 4 steps): 50 s on 4 vCPUs (AMD EPYC).", "r²SCAN relaxation in a fixed cell, 2 runs (cell with vacuum): 39 s (36 atoms, 20 k-points, 4 steps) and 84 s (72 atoms, 12 k-points, 6 steps) on 16 vCPUs (AMD EPYC).", "r²SCAN single point (12 atoms, 135 k-points, cell with vacuum): 64 s on 4 vCPUs (Intel Xeon 6975P-C).", "r²SCAN single point (12 atoms, 810 k-points): 3 s on one H100 GPU.", "r²SCAN single point, 4 runs: from 24 s (12 atoms, 810 k-points) to 1.7 min (72 atoms, 25 k-points, cell with vacuum) on 16 vCPUs (AMD EPYC), summing to 3.8 min.", "Together these used 4.4 vCPU-hours and 3 s of an H100.", "These runs were for 3 cuts of its faces together."]}}